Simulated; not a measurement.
{"formula": "YPd4ZnAl2", "space_group": "R-3m", "property": "optical response and colour of a metal", "method": {"name": "r²SCAN", "program": "dft", "known_error": "In our tests on 21 metals, its reflectance near 633 nm missed the measured one by 4 percentage points in the median, but by 19 to 28 in copper, TiN and AuAl₂, and in an earlier test by 38 in VN."}, "notes": ["The spectrum is that of independent particles, without local fields or spin–orbit coupling. The free electrons' damping isn't calculated, but taken as 0.1 eV. The transitions between bands are smeared by 0.1 eV, and their lifetimes, which would smooth peaks and dips, are left out.", "A reflectance is a flat surface's at normal incidence, and the colour is that of its mirror reflection in daylight. They and ε are means over polarisations. The film is free-standing and has that mean ε, and the sunlight is AM1.5G. The sphere is far smaller than the wavelength, and a value for a range is a mean over photon energy.", "The lowest plasmon is taken as the first energy at which ε₁ rises through zero with an ε₂ under 2, or under 5 if that zero is sharp. The strongest peak of energy loss can lie far higher. Over 8 eV ε₁ often grazes zero, so the plasmon can be many eV wide, and another zero could have counted. Its energy hasn't been tested against measurement."], "structure": {"cell": {"a": 4.264, "c": 25.373}, "sites": [["Y", "3a", 0, 0, 0], ["Pd", "6c", 0, 0, 0.1319], ["Pd", "6c", 0, 0, 0.4018], ["Zn", "3b", 0, 0, 0.5], ["Al", "6c", 0, 0, 0.2394]], "relaxed_in": "r²SCAN", "starting_structure": "a calculated one from the Alexandria database"}, "values": {"unscreened_plasma_energy_of_free_electrons_eV": 5.52, "least_unscreened_plasma_energy_over_polarisations_eV": 4.49, "polarisation_of_plasmon_and_onset": "across c", "lowest_plasmon_eV": 12.49, "interband_onset_eV": null, "reflectance_percent": {"450 nm": 49, "550 nm": 61, "633 nm": 73, "650 nm": 75}, "permittivity_at_633_nm": {"ε1": -11, "ε2": 9.0}, "interband_ε2": {"0.5 eV": 92, "0.75 eV": 69, "1 eV": 32, "1.25 eV": 23, "1.5 eV": 18, "2 eV": 8.4, "3 eV": 5.7, "5 eV": 6.5}, "plasmonic_quality_−ε1/ε2_at_633_nm": 1.3, "colour_CIELAB": {"L*": 83, "a*": 3, "b*": 13, "C*": 13}, "sunlight_absorbed_by_an_opaque_piece_percent": 29, "daylight_through_a_10_nm_film_percent": 41, "width_of_hyperbolic_range_eV": 0.0, "absorption_of_a_small_sphere_in_water_um2_per_um3": {"400 to 700 nm": 32, "700 to 1350 nm": 3.1}, "mean_interband_ε2_from_800_to_2500_nm": 43}, "ground_state": {"method": "r²SCAN", "program": "dft", "energy_above_hull_meV_per_atom": 68, "magnetic_order": "none"}, "notes_on_the_results": {"notes": ["The free electrons' plasma energy is 5.52 eV (6.0 across c and 4.5 along c). The plasmon is given for light polarised across c, where the crystal conducts best. That polarisation's ε₁ first rises through zero at 3.06 eV, but with an ε₂ of 5.5 that is too damped to count as a plasmon. The lowest zero that is sharp, or has little loss, is the plasmon at 12.49 eV.", "Up to 8 eV, the mean ε₂ of the transitions between bands has a local peak of 7.8 at 4.4 eV. For light polarised across c, the ε₂ of the transitions between bands is already over 1 at 0.3 eV, the lowest energy that is looked at, so no onset is given. A clear window, in which it stays under 1 just above the plasmon, is looked for only where the plasmon lies under 5 eV.", "The absorption of a small sphere of it in water has no strong, clear peak between 0.5 and 5 eV, but rises to 69 μm² per μm³ by 5 eV. The sphere's plasmon needs ε₁ near −3.5 and a small ε₂.", "From 4.81 eV to 6.65 eV, ε₁ is negative for one polarisation and positive for another, and that is the widest of several such stretches. But to count as hyperbolic it has to be larger in size than ε₂ in both, and no such range is 0.05 eV wide. Within that stretch it comes nearest at 5.48 eV, where ε is −1.5 + 5.0i across c and 0.90 + 4.7i along c."]}, "run_times": {"this_property": ["r²SCAN single point with independent-particle optics (8 atoms, 500 k-points, 118 bands, k·p interpolation between the k-points): 69 s on 4 vCPUs (AMD EPYC)."]}}